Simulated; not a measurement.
{"formula": "Ba2MgAu3As4", "space_group": "P-4m2", "property": "orbital make-up of the electronic states", "method": {"name": "r²SCAN, with Löwdin's projections of the states", "program": "our DFT code", "known_error": "In our tests on 61 crystals, our DFT code and VASP agreed within 0.05 eV on a centre and 1 point on a share nine times in ten, but another choice of orbitals often changes a share by 10 to 60% of itself, and typically moves a centre by 0.1 eV, or by 0.3 for an early metal's d and 0.7 for a metal's p."}, "notes": ["Our DFT code projects the states on free atoms' orbitals, made orthogonal by Löwdin's method, and our own script averages over energy, so counts and shares are approximate.", "A shell's centre is the mean energy of the middle 80% of its filled states, over all its element's atoms, and its marks are the means around their 10% and 90% points. Its count includes its share of the bonds, so a formally empty shell has one too.", "Energies are from the Fermi level, and states are counted down to −12 eV, or −17 for Ba 5p, As 4s and As 4p. A shell may have gaps between its marks, so its centre is a mean and needn't be a level. Weight in a distant band can pull a mark far out, and the centre too.", "Densities of states are of both spins, and are converged to about 5%, except beside narrow peaks and in dips. Those at the Fermi level are averaged over about 0.1 eV, so beside a steep edge they take in its tail.", "The rest of the states lies in shells that aren't named, such as most elements' outer s, or in no orbital, as between the atoms. Most metals' empty p shells aren't projected on, so their neighbours' counts and shares take in part of that weight.", "The empty d shell of Ba is projected on for the shares, and not for the counts.", "The d shell of Ba is wide enough to take in part of the neighbours' states, so its weight at the Fermi level can be too high.", "These states are calculated without spin–orbit coupling, which would split Au 5d and Ba 5p."], "values": {"filled_shells": {"Ba 5p": {"electrons_per_atom": 6.0, "centre_eV": -13.9, "lower_mark_eV": -14.2, "upper_mark_eV": -13.0}, "Au 5d": {"electrons_per_atom": 9.7, "centre_eV": -4.87, "lower_mark_eV": -6.0, "upper_mark_eV": -2.9}, "As 4s": {"electrons_per_atom": 1.8, "centre_eV": -11.04, "lower_mark_eV": -12.7, "upper_mark_eV": -5.2}, "As 4p": {"electrons_per_atom": 4.2, "centre_eV": -3.25, "lower_mark_eV": -6.3, "upper_mark_eV": -0.8}}, "states_at_the_fermi_level_per_eV_per_atom": 0.19, "mean_states_per_eV_per_atom_in_ranges_from_the_fermi_level": {"−1.5 to 0 eV": 0.35, "−0.3 to 0 eV": 0.24, "0 to 0.3 eV": 0.17, "0 to 1.5 eV": 0.27}, "shares_at_the_fermi_level_percent": {"As 4p": 60, "Au 5d": 17, "Ba 5d": 11, "As 4s": 4, "the rest": 7}, "states_at_the_fermi_level_per_eV_per_atom_of_its_element": {"Ba 5d": 0.11, "Au 5d": 0.11, "As 4s": 0.02, "As 4p": 0.29}}, "structure": {"cell": {"a": 4.653, "c": 10.845}, "sites": [["Ba", "2g", 0, 0.5, 0.2606], ["Mg", "1a", 0, 0, 0], ["Au", "1b", 0.5, 0.5, 0], ["Au", "2g", 0, 0.5, 0.6181], ["As", "1c", 0.5, 0.5, 0.5], ["As", "1d", 0, 0, 0.5], ["As", "2g", 0, 0.5, 0.8639]], "relaxed_in": "r²SCAN", "starting_structure": "a calculated one from the Alexandria database"}, "ground_state": {"method": "r²SCAN", "program": "our DFT code", "energy_above_hull_meV_per_atom": 66, "magnetic_order": "none"}, "notes_on_the_results": {"notes": ["Within 1.5 eV of the Fermi level the density of states, per eV and atom and averaged over about 0.1 eV, is highest (0.73) at +1.45 eV. Within 1.5 eV of the Fermi level it is lowest (0.13) at +0.60 eV."]}, "run_times": {"this_property": ["Our DFT code, r²SCAN single point with density of states, 2 runs (10 atoms, 256 k-points, 1,176-point k-mesh for the density of states): 40 to 41 s each on 16 vCPUs (AMD EPYC).", "Of these, the runs added for the analysis of the shells (methods run: r²SCAN) used 11 vCPU-minutes.", "Of these, the runs added for the analysis of the Fermi level (methods run: r²SCAN) used 11 vCPU-minutes.", "A calculation may also rest on runs that weren't added for it."]}}